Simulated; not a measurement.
{"formula": "LiAcOS", "space_group": "P4/nmm", "property": "electric field gradients and quadrupole couplings", "method": {"name": "r²SCAN", "program": "dft", "known_error": "In our tests on 74 crystals, 83 quadrupole couplings of various elements lay typically 10% from the measured ones, and within 25% four times in five, though small ones can be far off."}, "notes": ["The gradients are for atoms at rest. Vzz is the tensor's principal value of largest size. A coupling is the size of eQVzz/h, for the isotope's tabulated quadrupole moment Q (Stone, IAEA, INDC(NDS)-0833, 2021).", "We haven't compared a gradient at Ac with measurement, so the known error doesn't cover it.", "The values leave out spin–orbit coupling.", "The remaining notes are on the crystal's structure and ground state.", "The gap in r²SCAN is typically 20 to 30% too narrow, by our tests."], "values": {"sites": {"Li": {"Vzz_1e21_V_per_m2": 0.034, "asymmetry": 0.0, "Vzz_axis": "along c", "isotope": "7Li", "quadrupole_coupling_size_MHz": 0.033, "highest_NQR_line_MHz": 0.016}, "Ac": {"Vzz_1e21_V_per_m2": 19.6, "asymmetry": 0.0}, "O": {"Vzz_1e21_V_per_m2": 0.83, "asymmetry": 0.0, "isotope": "17O", "quadrupole_coupling_size_MHz": 0.517, "highest_NQR_line_MHz": 0.155}, "S": {"Vzz_1e21_V_per_m2": -0.88, "asymmetry": 0.0, "isotope": "33S", "quadrupole_coupling_size_MHz": 1.48, "highest_NQR_line_MHz": 0.741}}}, "structure": {"origin_choice": 2, "cell": {"a": 4.128, "c": 8.915}, "sites": [["Li", "2a", 0.75, 0.25, 0], ["Ac", "2c", 0.25, 0.25, 0.352], ["O", "2b", 0.75, 0.25, 0.5], ["S", "2c", 0.25, 0.25, 0.8467]], "relaxed_in": "r²SCAN", "starting_structure": "a calculated one from the Alexandria database"}, "ground_state": {"method": "r²SCAN", "program": "dft", "energy_above_hull_meV_per_atom": 0, "magnetic_order": "none"}, "run_times": {"this_property": ["r²SCAN single point with electric field gradients (8 atoms, 294 k-points): 9 s on 4 vCPUs (AMD EPYC)."]}}